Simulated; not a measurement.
{"formula": "KPrF4", "space_group": "Pnma", "property": "orbital make-up of the electronic states", "method": {"name": "r²SCAN, with Löwdin's projections of the states", "program": "our DFT code", "known_error": "In our tests on 61 crystals, our DFT code and VASP agreed within 0.05 eV on a centre and 1 point on a share nine times in ten, but another choice of orbitals often changes a share by 10 to 60% of itself, and typically moves a centre by 0.1 eV, or by 0.3 for an early metal's d and 0.7 for a metal's p."}, "notes": ["Our DFT code projects the states on free atoms' orbitals, made orthogonal by Löwdin's method, and our own script averages over energy, so counts and shares are approximate.", "A shell's centre is the mean energy of the middle 80% of its filled states, over all its element's atoms, and its marks are the means around their 10% and 90% points. Its count includes its share of the bonds, so a formally empty shell has one too.", "What a shell has below the lowest energy that is counted, as in the 2s bands of N, O and F, is left out, so its count can be short.", "Energies are from the valence-band top, and states are counted down to −12 eV, or −17 for K 3p. A shell may have gaps between its marks, so its centre is a mean and needn't be a level. Weight in a distant band can pull a mark far out, and the centre too.", "The shares of the highest filled and the lowest empty state are means over any states that are degenerate with them. Those within 0.3 eV can differ, since a flatter band nearby can outweigh that state.", "The rest of the states lies in shells that aren't named, such as most elements' outer s, or in no orbital, as between the atoms. At the lowest empty state it is so large that the named shells are a poor description. Most metals' empty p shells aren't projected on, so their neighbours' counts and shares take in part of that weight.", "The d shell of Pr is wide enough to take in part of the neighbours' states, so its weight in the filled states can be too high.", "The remaining notes are on the crystal's structure and ground state.", "Pr is calculated as trivalent, with its 4f electrons held in the core, so their moment and levels are left out. Its PAW file is pslibrary's, regenerated with an added f projector that was set by agreement with VASP.", "Pr's filled 4f level can really lie above the anions' bands, and narrow the gap greatly.", "The gap in r²SCAN is usually too narrow, unless a real 4f level lies inside it."], "caution": "The crystal's structure or ground state is in some doubt; see the notes after the results.", "structure": {"cell": {"a": 6.257, "b": 3.78, "c": 15.594}, "sites": [["K", "4c", 0.2213, 0.25, 0.203], ["Pr", "4c", 0.2517, 0.25, 0.9386], ["F", "4c", 0.0053, 0.25, 0.0593], ["F", "4c", 0.0886, 0.25, 0.8045], ["F", "4c", 0.1014, 0.25, 0.3646], ["F", "4c", 0.1373, 0.25, 0.5365]], "relaxed_in": "r²SCAN", "starting_structure": "a measured one from the Crystallography Open Database"}, "values": {"filled_shells": {"K 3p": {"electrons_per_atom": 6.0, "centre_eV": -9.15, "lower_mark_eV": -9.3, "upper_mark_eV": -9.0}, "Pr 5d": {"electrons_per_atom": 1.0, "centre_eV": -2.02, "lower_mark_eV": -2.7, "upper_mark_eV": -0.9}, "F 2p": {"electrons_per_atom": 5.6, "centre_eV": -1.11, "lower_mark_eV": -2.4, "upper_mark_eV": -0.2}}, "shares_within_0.3_eV_of_the_valence_band_top_percent": {"F 2p": 98, "Pr 5d": 1, "the rest": 2}, "shares_within_0.3_eV_of_the_conduction_band_bottom_percent": {"Pr 5d": 68, "F 2p": 7, "the rest": 26}, "shares_of_the_highest_filled_state_percent": {"F 2p": 98, "the rest": 1}, "shares_of_the_lowest_empty_state_percent": {"Pr 5d": 7, "F 2p": 2, "the rest": 91}}, "ground_state": {"method": "r²SCAN", "program": "our DFT code", "energy_above_hull_meV_per_atom": 0, "magnetic_order_without_4f_moments": "none"}, "notes_on_the_results": {"notes": ["The highest energy at which K 3p holds most of the states is −8.88 eV, and the next band begins 5.95 eV above that.", "The remaining notes are on the crystal's structure and ground state.", "Learned potentials relaxed some other structures of this formula and put them higher, and DFT didn't calculate them, so one may still be lower."]}, "run_times": {"this_property": ["Our DFT code, r²SCAN single point with density of states (24 atoms, 84 k-points, 540-point k-mesh for the density of states): 44 s on 16 vCPUs (AMD EPYC)."]}}